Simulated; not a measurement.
{"formula": "LiCe5S8", "space_group": "I-4", "property": "relaxed structure and formation energy", "method": {"name": "r²SCAN", "program": "dft", "known_error": "On compounds other than oxides and halides in our tests, it missed measured formation enthalpies by 0.06 eV per atom and volumes by 1.6% on average. Its competing phases and elements may have used any of our builds. Put on one zero, their energies agreed within 0.13 meV per atom in nine of ten, but about one magnetic run in fifty ended in another state."}, "notes": ["A learned potential took the relaxation's first steps, and DFT finished it. No distortion of lower symmetry was looked for, except any that an order of spins or orbitals brings, so the crystal may be unstable against one.", "The hull is built from a list of measured and predicted phases of these elements, in the same method. Most of those were relaxed by a learned potential and then loosely by DFT, which in a few left the potential's cell as it was.", "A label such as Ce1 counts that element's sites, in the structure's order.", "The formation energy is relative to bcc Li, fcc Ce and orthorhombic S₈.", "Our list of phases has no other structure of this formula, so none was compared.", "r²SCAN leaves the 4f electron of trivalent Ce at the Fermi level, which can make an insulator a metal. A partly filled 4f shell has several states in r²SCAN, and a calculation can end in one that is up to 0.1 eV per atom above the lowest.", "Beside the open 4f shell of trivalent Ce, Eu or Yb, the gap in r²SCAN usually opens at the 4f levels, and was 4 to 8 times too narrow in our tests on five oxides.", "r²SCAN can choose the wrong magnetic order, or give one to a crystal that really has none.", "The moment on Ce is the spin alone, without the orbital moment, which opposes the spin and is usually larger."], "caution": "Some of these results are doubtful; see the notes after them.", "values": {"formation_energy_eV_per_atom": -2.312, "energy_above_hull_meV_per_atom": 15, "cohesive_energy_eV_per_atom": 5.53, "band_gap_eV": 0.74, "gap_is_direct": false, "least_direct_gap_eV": 0.77, "density_g_per_cm3": 4.99, "volume_Å3_per_atom": 22.91, "magnetic_order": "ferromagnetic", "kind_of_order_is_decided_in_this_method": false, "net_moment_μB_per_formula_unit": 5.0, "dimensions_of_bonding": 3, "is_polar": false, "nearest_neighbours_Å": {"Li–S": 2.83, "Ce–S": 2.85}, "neighbours": {"Li": "8 S (4 at 2.83 and 4 at 3.21 Å)", "Ce1": "8 S (4 at 2.86 and 4 at 3.08 Å)", "Ce2": "8 S at 2.85 to 3.17 Å", "S1": "1 Li at 2.83 Å and 5 Ce at 2.85 to 3.17 Å", "S2": "5 Ce at 2.85 to 3.12 Å and 1 Li at 3.21 Å"}, "shortest_distances_of_other_pairs_Å": {"Ce–Ce": 3.99, "Li–Ce": 3.99}, "lowest_mixture_of_other_formulas": [{"formula": "Ce2S3", "space_group": "Pnma", "share_of_atoms": 0.714, "formation_energy_eV_per_atom": -2.422, "structure_is_from": "the Materials Project"}, {"formula": "LiCeS2", "space_group": "Pnma", "share_of_atoms": 0.286, "formation_energy_eV_per_atom": -2.09, "structure_is_by_analogy": true}], "energy_above_that_mixture_meV_per_atom": 15}, "structure": {"cell": {"a": 8.596, "c": 8.683}, "sites": [["Li", "2a", 0, 0, 0], ["Ce", "2c", 0, 0.5, 0.25], ["Ce", "8g", 0.1301, 0.2521, 0.6302], ["S", "8g", 0.0691, 0.3182, 0.9517], ["S", "8g", 0.075, 0.1819, 0.314]], "relaxed_in": "r²SCAN", "before_relaxation": {"source": "a calculated one, made by putting other elements into a structure from the Materials Project or the Crystallography Open Database and relaxing it with the learned potential PET-OMat", "space_group": "I-4", "cell": {"a": 8.514, "c": 8.597}, "sites": [["Li", "2a", 0, 0, 0], ["Ce", "2c", 0, 0.5, 0.25], ["Ce", "8g", 0.1293, 0.2511, 0.6311], ["S", "8g", 0.0693, 0.3193, 0.9536], ["S", "8g", 0.0771, 0.1805, 0.3127]]}}, "notes_on_the_results": {"notes": ["Through its 8 S, Li shares faces with 8 Ce, edges with 4 Ce, and corners with 8 Ce. Through its 8 S, Ce1 shares faces with 8 Ce, edges with 4 Li, and corners with 8 Ce. Through its 8 S, Ce2 shares faces with 2 Li and 6 Ce, edges with 4 Ce, and corners with 2 Li and 6 Ce.", "The relaxed crystal is itself among the listed phases, one built by analogy.", "The magnetic order is undecided, since the lowest states are too close to rank with confidence.", "The magnetic order is in doubt, since the runs that ranked the orders may have filled the orbitals differently.", "The band gap is indirect, from Γ to the zone-boundary point k = (0.5, 0, 0.5). Both edges of the gap belong to the majority spin. The least direct gap within one spin lies at a point near k = (0.27, 0.18, 0). Here k is in the reciprocal axes of the conventional cell."]}, "run_times": {"relaxation_and_ground_state": ["The learned potential PET-MAD, first guess at the structure, which DFT may not use (14 atoms): 13 s on 4 vCPUs (Intel Xeon).", "r²SCAN single point, 6 runs (spin-polarised): from 3.1 min to 9.6 min (both of those: 14 atoms, 32 k-points, light settings) on 4 vCPUs (Intel Xeon), summing to 34 min.", "r²SCAN single point, 7 runs (spin-polarised): from 1.7 min (28 atoms, 16 k-points, light settings) to 21 min (28 atoms, 60 k-points) on 16 vCPUs, summing to 67 min.", "r²SCAN relaxation, with its SCF unconverged, 4 runs (spin-polarised): from 94 s (14 atoms, 108 k-points) to 10 min (28 atoms, 96 k-points) on 16 vCPUs (Intel Xeon), summing to 15 min.", "r²SCAN relaxation, 3 runs (14 atoms, spin-polarised): from 4.5 min (108 k-points, 6 steps) to 12 min (5×5×5 k-mesh, 6 steps) on 16 vCPUs, summing to 24 min.", "r²SCAN relaxation, 4 runs (spin-polarised): from 8.7 min (14 atoms, 108 k-points, 2 steps) to 21 min (28 atoms, 96 k-points, 2 steps) on 32 vCPUs (Intel Xeon), summing to 60 min.", "r²SCAN single point, 4 runs (14 atoms, 32 k-points, light settings): from 17 s to 79 s (spin-polarised) on 4 vCPUs (Intel Xeon), summing to 3.1 min.", "r²SCAN single point, 2 runs (28 atoms, 16 k-points, spin-polarised, light settings): 18 to 27 s each on 16 vCPUs (Intel Xeon).", "r²SCAN single point, with its SCF unconverged (28 atoms, 16 k-points, spin-polarised, light settings): 2.3 min on 16 vCPUs (Intel Xeon).", "r²SCAN relaxation, 2 runs (14 atoms, 192 k-points, spin-polarised): 2.0 min (2 steps) and 2.1 min (3 steps) on 16 vCPUs (Intel Xeon).", "r²SCAN single point with band energies, 4 runs (14 atoms, 108 k-points, spin-polarised): from 5.1 min to 7.5 min (both of those: bands at 76 k-points) on 16 vCPUs (Intel Xeon), summing to 27 min.", "Together these used 72 vCPU-hours."]}}